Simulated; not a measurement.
{"formula": "BaPd2Sn", "space_group": "Pmmn", "property": "plasma frequency and Fermi velocity", "method": {"name": "r²SCAN", "program": "The DFT code and BoltzTraP2 26.3.1", "known_error": "In our tests on 28 metals, its plasma frequencies missed the measured ones by 13% in the median and were mostly too high, most of all in the magnets Fe and FeSn, at 1.7 and 2.6 times the measured."}, "notes": ["BoltzTraP2 interpolated the bands from 8060 irreducible k-points. The sums over the Fermi surface are at 300 K, without spin–orbit coupling. The plasma frequency is Drude's, unscreened. All electrons are taken to have one mean free path λ, which isn't calculated. Correlations that make electrons heavier are left out."], "structure": {"origin_choice": 2, "cell": {"a": 4.673, "b": 7.26, "c": 6.122}, "sites": [["Ba", "2a", 0.25, 0.25, 0.1408], ["Pd", "4e", 0.25, 0.057, 0.616], ["Sn", "2b", 0.25, 0.75, 0.3644]], "relaxed_in": "r²SCAN", "starting_structure": "a calculated one from the Alexandria database"}, "values": {"plasma_frequency_eV": 4.11, "rms_fermi_velocity_1e5_m_per_s": 4.87, "resistivity_times_mean_free_path_1e-16_ohm_m2": 17.9, "lowest_plasma_frequency_eV": 0.83, "highest_plasma_frequency_eV": 5.35, "resistivity_times_mean_free_path_along_best_axis_1e-16_ohm_m2": 10.5, "resistivity_times_mean_free_path_along_worst_axis_1e-16_ohm_m2": 204}, "ground_state": {"method": "r²SCAN", "program": "dft", "energy_above_hull_meV_per_atom": 0, "magnetic_order": "none"}, "notes_on_the_results": {"notes": ["The plasma frequency is 5.35 eV along a, 4.64 along b and 0.83 along c, with a root mean square of 4.11. On their own k-mesh, these sums have 0.71 states per eV and atom at the Fermi level.", "The resistivity times λ is 10.5 × 10⁻¹⁶ Ω m² along a, 14.7 along b and 204 along c, with a harmonic mean of 17.9."]}, "run_times": {"this_property": ["r²SCAN single point with band energies (8 atoms, 240 k-points, bands at 75 k-points): 32 s on 4 vCPUs (AMD EPYC).", "r²SCAN single point with band energies, 16 runs (8 atoms, 240 k-points): from 11 s (bands at 180 k-points) to 49 s (bands at 1,463 k-points) on 16 vCPUs, summing to 6.6 min.", "BoltzTraP2, band interpolation and Boltzmann transport, 5 runs (8 atoms, 4 bands): from 4 s (180 irreducible k-points) to 70 s (2,926 irreducible k-points) on 4 vCPUs (AMD EPYC), summing to 99 s.", "BoltzTraP2, band interpolation and Boltzmann transport (8 atoms, 4 bands, 8,060 irreducible k-points): 3.8 min on 32 vCPUs (Intel Xeon).", "Together these used 3.9 vCPU-hours."]}}